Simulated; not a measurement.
{"formula": "CsCO", "space_group": "I4/mmm", "property": "elastic stiffness", "method": {"name": "r²SCAN, from the stresses under strains of about 1% with the atoms relaxed, at 0 K", "program": "dft", "known_error": "In our tests of r²SCAN on semiconductors and insulators without moments, the bulk modulus was typically 6% from the measured one (167 crystals), and the shear modulus 4%, mostly too high (57)."}, "notes": ["The constants are the independent ones, in Voigt's notation, with x along a and y in the plane of a and b.", "The remaining notes are on the crystal's structure and ground state.", "The gap in r²SCAN is typically 20 to 30% too narrow, by our tests."], "values": {"bulk_modulus_GPa": null, "shear_modulus_GPa": null, "young_modulus_GPa": null, "poisson_ratio": null, "elastically_stable": false, "elastic_constants_GPa": {"C11": 44.2, "C12": 29.5, "C13": 10.9, "C33": 76.7, "C44": -4.1, "C66": 23.5}, "density_g_per_cm3": 4.14}, "structure": {"cell": {"a": 4.371, "c": 13.509}, "sites": [["Cs", "4e", 0, 0, 0.1383], ["C", "4e", 0, 0, 0.4543], ["O", "4e", 0, 0, 0.3586]], "relaxed_in": "r²SCAN", "starting_structure": "a calculated one from the Materials Cloud three-dimensional crystals database, as copied in the data set Massive Atomic Diversity"}, "ground_state": {"method": "r²SCAN", "program": "dft", "energy_above_hull_meV_per_atom": 338, "magnetic_order": "none"}, "notes_on_the_results": {"notes": ["The crystal is mechanically unstable, and has no moduli: the strain ε₄ lowers its energy."]}, "run_times": {"this_property": ["r²SCAN relaxation in a fixed cell for the elastic constants, 5 runs (6 atoms, 147 k-points): from 7 s (2 steps) to 22 s (7 steps) on 4 vCPUs (Intel Xeon), summing to 74 s."]}}